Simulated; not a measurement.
{"formula": "Pd2MnSb", "space_group": "Fm-3m", "property": "Mössbauer parameters", "of": {"nucleus": "121Sb"}, "method": {"name": "r²SCAN", "program": "dft", "known_error": "In our tests its isomer shifts missed 16 measured ones by 0.5 mm/s on average, and its quadrupole couplings missed 83 measured ones of various elements, three of them Sb's, by 10% in the median."}, "notes": ["The parameters are for atoms at rest.", "The hyperfine field rests on the calculated magnetic order, leaves out its orbital and dipolar parts, and isn't given as a value. At Sb in Pd₂MnSb it was 15% too large (Phys. Rev. C 13, OSTI 7362589).", "The isomer shift is against InSb, from the density at the nucleus by a straight line that is fitted to measured shifts. In our tests that line put InSb itself at +0.47 mm/s, and not at zero. How well it ranks similar crystals hasn't been tested.", "The values leave out spin–orbit coupling.", "The remaining notes are on the crystal's structure and ground state.", "r²SCAN can give a metal moments that are too large, or that the real one lacks, and can choose the wrong order."], "values": {"sites": {"Sb": {"isomer_shift_mm_per_s": 1.29, "quadrupole_coupling_mm_per_s": 0, "contact_hyperfine_field_T": null}}}, "structure": {"cell": {"a": 6.439}, "sites": [["Pd", "8c", 0.25, 0.25, 0.25], ["Mn", "4a", 0, 0, 0], ["Sb", "4b", 0.5, 0.5, 0.5]], "relaxed_in": "r²SCAN", "starting_structure": "a measured one from the Crystallography Open Database"}, "ground_state": {"method": "r²SCAN", "program": "dft", "energy_above_hull_meV_per_atom": 40, "magnetic_order": "ferromagnetic"}, "notes_on_the_results": {"notes": ["At Sb the calculation gives a contact hyperfine field of +81.0 T, counted as positive along the crystal's net spin moment.", "By Löwdin's projections, Sb's valence shell holds 1.62 s and 3.72 p electrons. These counts move charge from anions to cations, so they compare only between sites with like neighbours, and to about 0.03 electron. In a few test crystals an s electron was worth about −19 mm/s of shift, and a p electron +1."]}, "run_times": {"this_property": ["r²SCAN single point with electric field gradients (4 atoms, 25×25×25 k-mesh, spin-polarised): 56 s on 16 vCPUs (AMD EPYC).", "r²SCAN single point with electric field gradients (4 atoms, 18×18×18 k-mesh, spin-polarised): 28 s on 4 vCPUs (AMD EPYC).", "r²SCAN single point (4 atoms, 15×15×15 k-mesh, spin-polarised): 31 s on 4 vCPUs (AMD EPYC).", "Together these used 19 vCPU-minutes."]}}